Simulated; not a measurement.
{"formula": "C2H10Ce2F10N2", "space_group": "C2/c", "property": "Seebeck coefficient against doping and temperature", "of": {"carriers": "electrons"}, "method": {"name": "Boltzmann equation at a constant relaxation time, on HSE06's bands with spin–orbit coupling, as our own script fitted them to its levels and r²SCAN's", "program": "The DFT code and BoltzTraP2 26.3.1", "known_error": "In our only tests with gaps over 1 eV in r²SCAN, on three oxides and TiCoSb, whose gaps reach 2.2 eV, it fell short of all 14 measured coefficients, typically by a third."}, "notes": ["BoltzTraP2 interpolated the bands from 47 k-points that symmetry leaves distinct, and misses further points near the edges by about 3 meV.", "Each mass is that of one parabolic band with as many electrons and the same conductivity or Seebeck coefficient.", "While one sign of carrier conducts, the coefficient depends on how the relaxation time changes with energy, and not on its length. The second set of values has scattering in proportion to the density of states, which in doped crystals missed measurements by more, nearly always falling short, and sometimes had the wrong sign.", "Doping only moves the Fermi level in the static crystal's bands, which is crude at 10²¹ per cm³. Phonon drag and polarons are left out, and whether the crystal can be so doped or so heated isn't calculated.", "The remaining notes are on the crystal's structure and ground state.", "The gap in r²SCAN+rVV10 is typically 20 to 30% too narrow, by our tests."], "caution": "Some of these results are doubtful; see the notes after them.", "structure": {"cell": {"a": 15.71, "b": 7.046, "c": 8.674, "beta": 90.84}, "sites": [["N", "8f", 0.0449, 0.2456, 0.4878], ["H", "8f", -0.001, 0.3086, 0.4173], ["H", "8f", 0.0437, 0.1109, 0.8726], ["H", "8f", 0.0626, 0.0159, 0.6363], ["H", "8f", 0.0632, 0.3439, 0.5695], ["H", "8f", 0.0978, 0.2152, 0.4234], ["Ce", "8f", 0.2202, 0.4076, 0.1707], ["C", "8f", 0.012, 0.0715, 0.5615], ["F", "8f", 0.0805, 0.4279, 0.1709], ["F", "8f", 0.1692, 0.1138, 0.2924], ["F", "8f", 0.1752, 0.1798, 0.9997], ["F", "8f", 0.1795, 0.2729, 0.7068], ["F", "8f", 0.1975, 0.4515, 0.4299]], "relaxed_in": "r²SCAN+rVV10", "starting_structure": "a measured one from the Crystallography Open Database"}, "values": {"net_doping_per_cm3": [1e+18, 1e+19, 1e+20, 1e+21], "seebeck_coefficient_microvolt_per_K": {"300 K": [-827, -628, -430, -230], "600 K": [-878, -680, -481, -282], "900 K": [-907, -708, -510, -311]}, "seebeck_coefficient_with_scattering_by_density_of_states_microvolt_per_K": {"300 K": [-812, -614, -415, -216], "600 K": [-872, -674, -475, -277], "900 K": [-905, -707, -508, -310]}, "seebeck_coefficient_by_axis_microvolt_per_K": {"best conducting": {"300 K": [-821, -622, -424, -235], "600 K": [-885, -687, -488, -289], "900 K": [-915, -717, -518, -320]}, "second": {"300 K": [-832, -634, -435, -225], "600 K": [-871, -672, -474, -274], "900 K": [-897, -698, -500, -300]}, "third": {"300 K": [-840, -641, -443, -244], "600 K": [-887, -689, -490, -291], "900 K": [-914, -715, -517, -318]}}, "conductivity_over_relaxation_time_1e18_per_ohm_m_s": {"300 K": [0.00023, 0.0023, 0.022, 0.21], "600 K": [0.00011, 0.0011, 0.01, 0.1], "900 K": [6.7e-05, 0.00067, 0.0067, 0.065]}, "conductivity_over_relaxation_time_by_axis_1e18_per_ohm_m_s": {"best conducting": {"300 K": [0.00034, 0.0034, 0.033, 0.31], "600 K": [0.00016, 0.0016, 0.016, 0.16], "900 K": [0.00011, 0.0011, 0.011, 0.1]}, "second": {"300 K": [0.00033, 0.0033, 0.033, 0.3], "600 K": [0.00015, 0.0015, 0.015, 0.14], "900 K": [9.1e-05, 0.00091, 0.0091, 0.088]}, "third": {"300 K": [8.7e-06, 8.7e-05, 0.00086, 0.0081], "600 K": [4.4e-06, 4.4e-05, 0.00044, 0.0042], "900 K": [2.9e-06, 2.9e-05, 0.00029, 0.0028]}}, "fermi_level_above_the_conduction_band_bottom_eV": {"300 K": [-0.22, -0.16, -0.1, -0.04], "600 K": [-0.48, -0.36, -0.24, -0.12], "900 K": [-0.75, -0.57, -0.39, -0.21]}, "conductivity_mass_in_electron_masses": {"300 K": [120, 120, 130, 140], "600 K": [270, 270, 270, 280], "900 K": [420, 420, 420, 430]}, "seebeck_mass_in_electron_masses": {"300 K": [13, 13, 13, 12], "600 K": [9.8, 9.8, 9.8, 9.5], "900 K": [8.2, 8.2, 8.2, 8.0]}, "highest_power_factor_over_relaxation_time_1e10_W_per_m_K2_s": {"300 K": 1.1, "600 K": 0.8, "900 K": 0.63}, "doping_at_that_power_factor_per_cm3": {"300 K": 1e+21, "600 K": 1e+21, "900 K": 1e+21}, "seebeck_coefficient_at_that_power_factor_microvolt_per_K": {"300 K": -230, "600 K": -282, "900 K": -311}, "gap_of_these_bands_eV": 4.11}, "ground_state": {"method": "r²SCAN+rVV10", "program": "dft", "energy_above_hull_meV_per_atom": 97, "magnetic_order": "none"}, "notes_on_the_results": {"notes": ["The electrons are so heavy that they may hop rather than move in bands, which the calculation assumes.", "The bands are r²SCAN's, corrected by a fit to HSE06's own levels at 47 k-points. Near the edges the fit misses a point that is left out of it by about 14 meV, on average.", "The bands have a gap of 4.11 eV, against a gap of 2.51 eV in r²SCAN with spin–orbit coupling. HSE06 places f bands only roughly, so these results would be unreliable if the narrow f bands of Ce lay near a band edge, which this calculation doesn't tell.", "Within 0.3 eV of their bottom, the conduction bands have minima at Γ (one valley), at Γ (one valley, 0.02 eV higher), at the zone-boundary point k = (1, 0, 0) (one valley, 0.04 eV higher), at Γ (one valley, 0.05 eV higher) and further off at other points. Here k is in the reciprocal axes of the conventional cell. Near the valence band's top the fit misses one of HSE06's own levels by 56 meV. Valleys with a barrier of under 15 meV between them count as one.", "The electrons are so heavy that their band is probably the f band of Ce, so these values are unreliable.", "The values without an axis are for grains of all orientations side by side. In so low a symmetry the axes are the conductivity's principal ones, which are found anew at each doping and temperature. It can conduct under 5% as well along the third as it does at best, so the coefficient there is of little use.", "The highest power factor is sought among the dopings of 10¹⁷ to 10²¹ per cm³ that give the coefficient the carriers' own sign, and leave the Fermi level within 0.5 eV of the gap. At 300, 600 and 900 K it is still rising at one of those limits."]}, "run_times": {"this_property": ["r²SCAN single point, 2 runs (52 atoms): 9 s (24 k-points) and 18 s (100 k-points) on 16 vCPUs (AMD EPYC).", "r²SCAN single point with band energies, 2 runs (52 atoms, 24 k-points): 14 s (bands at 21 k-points) and 22 s (bands at 64 k-points) on 16 vCPUs (AMD EPYC).", "r²SCAN+SOC single point with band energies, 4 runs (52 atoms, 24 k-points): from 31 s to 42 s (both of those: bands at 24 k-points) on 16 vCPUs, summing to 2.5 min.", "Gaussian-process model of a hybrid's correction to the bands, 4 runs: 1 to 3 s each on 4 vCPUs (AMD EPYC), summing to 8 s.", "HSE06+SOC single point with band energies, 7 runs (52 atoms, 12 k-points, light settings): from 7.3 min to 14 min (both of those: bands at 6 k-points) on 32 vCPUs (AMD EPYC), summing to 66 min.", "BoltzTraP2, band interpolation and Boltzmann transport (52 atoms, 59 bands, 47 irreducible k-points): 6 s on 4 vCPUs (AMD EPYC).", "BoltzTraP2, band interpolation and search for valleys (52 atoms, 59 bands, 47 irreducible k-points): 2 s on 4 vCPUs (AMD EPYC).", "Together these used 36 vCPU-hours."]}}